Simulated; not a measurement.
{"formula": "La12YAl3", "space_group": "P4/mmm", "property": "relaxed structure and formation energy", "method": {"name": "r²SCAN", "program": "dft", "known_error": "On alloys and other crystals with few anions or none in our tests, it missed measured formation enthalpies by 0.05 eV per atom and volumes by 1.5% on average. Its competing phases and elements may have used any of our builds. Put on one zero, their energies agreed within 0.13 meV per atom in nine of ten, but about one magnetic run in fifty ended in another state."}, "notes": ["A learned potential took the relaxation's first steps, and DFT finished it. No distortion of lower symmetry was looked for, except any that an order of spins or orbitals brings, so the crystal may be unstable against one.", "The hull is built from a list of measured and predicted phases of these elements, in the same method. Most of those were relaxed by a learned potential and then loosely by DFT, which in a few left the potential's cell as it was.", "In our tests the cohesive energies of 22 transition metals missed by 0.4 eV per atom on average, and a compound carries its elements' errors in proportion.", "The states at the Fermi level are averaged over about 0.1 eV.", "A label such as La1 counts that element's sites, in the structure's order.", "The formation energy is relative to double hcp La, hcp Y (ferromagnetic in r²SCAN, unlike the real metal; the moments lower that metal by about 40 meV per Y atom) and fcc Al.", "Our list of phases has no other structure of this formula, so none was compared."], "values": {"formation_energy_eV_per_atom": -0.144, "energy_above_hull_meV_per_atom": 50, "cohesive_energy_eV_per_atom": 4.02, "band_gap_eV": 0.0, "states_at_fermi_level_per_eV_per_atom": 1.23, "unenhanced_sommerfeld_coefficient_mJ_per_K2_per_mol_of_atoms": 2.9, "density_g_per_cm3": 5.9, "volume_Å3_per_atom": 32.32, "magnetic_order": "none", "dimensions_of_bonding": 3, "is_polar": false, "nearest_neighbours_Å": {"La–La": 3.52, "La–Al": 3.53, "La–Y": 3.55}, "neighbours": {"La1": "4 Y at 3.55 Å and 8 La at 3.75 Å [cuboctahedron]", "La2, La3 and La5": "8 La at 3.52 to 3.55 Å and 4 Al at 3.53 to 3.55 Å [cuboctahedron]", "La4": "2 Al at 3.54 Å, 8 La (6 at 3.55 and 2 at 3.75 Å) and 2 Y at 3.75 Å [cuboctahedron]", "Y": "12 La (4 at 3.55 and 8 at 3.75 Å) [cuboctahedron]", "Al1 and Al2": "12 La at 3.53 to 3.55 Å [cuboctahedron]"}, "lowest_mixture_of_other_formulas": [{"formula": "La3Al", "space_group": "P6_3/mmc", "share_of_atoms": 0.75, "formation_energy_eV_per_atom": -0.259, "structure_is_from": "the Materials Project"}, {"formula": "La", "share_of_atoms": 0.188}, {"formula": "Y", "share_of_atoms": 0.062}], "energy_above_that_mixture_meV_per_atom": 50}, "structure": {"cell": {"a": 5.021, "c": 20.517}, "sites": [["La", "1a", 0, 0, 0], ["La", "1b", 0, 0, 0.5], ["La", "2g", 0, 0, 0.2583], ["La", "4i", 0, 0.5, 0.136], ["La", "4i", 0, 0.5, 0.3786], ["Y", "1c", 0.5, 0.5, 0], ["Al", "1d", 0.5, 0.5, 0.5], ["Al", "2h", 0.5, 0.5, 0.2578]], "relaxed_in": "r²SCAN", "before_relaxation": {"source": "a calculated one from the Alexandria database", "space_group": "P4/mmm", "cell": {"a": 5.018, "c": 20.328}, "sites": [["La", "1a", 0, 0, 0], ["La", "1b", 0, 0, 0.5], ["La", "2g", 0, 0, 0.2578], ["La", "4i", 0, 0.5, 0.1348], ["La", "4i", 0, 0.5, 0.3782], ["Y", "1c", 0.5, 0.5, 0], ["Al", "1d", 0.5, 0.5, 0.5], ["Al", "2h", 0.5, 0.5, 0.2568]]}}, "notes_on_the_results": {"notes": ["No lower state came from starting with parallel or opposed spins. The first, coarse run had moments, which died in the relaxation."]}, "run_times": {"relaxation_and_ground_state": ["The learned potential PET-MAD, first guess at the structure, which DFT may not use (16 atoms): 14 s on 4 vCPUs (AMD EPYC).", "r²SCAN single point, 18 runs (16 atoms): from 20 s (64 k-points, light settings) to 2.1 min (64 k-points, spin-polarised, light settings) on 4 vCPUs (AMD EPYC), summing to 19 min.", "r²SCAN single point, 4 runs: from 13 s (16 atoms, 196 k-points) to 90 s (32 atoms, 50 k-points, spin-polarised, light settings) on 16 vCPUs (AMD EPYC), summing to 2.9 min.", "r²SCAN relaxation, 2 runs (16 atoms, 72 k-points, spin-polarised, 5 steps): 36 to 40 s each on 16 vCPUs (AMD EPYC).", "r²SCAN single point with band energies (16 atoms, 98 k-points, bands at 62 k-points): 26 s on 16 vCPUs (AMD EPYC).", "Together these used 2.5 vCPU-hours."]}}